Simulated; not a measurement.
{"formula": "Mn8Ga4CN3", "space_group": "P-3m1", "property": "Bader charges", "method": {"name": "r²SCAN, with Bader's analysis of the density", "program": "our DFT code", "known_error": "In our tests on over 100 crystals, our DFT code's and VASP's mean charges of an element differed by 0.01 e in the median, and by about 0.3 e at most, in perchlorates, where our DFT code's match a calculation with all the electrons."}, "notes": ["Sites are numbered by element in the order of the structure's list, and are given only where an element's atoms differ by 0.05 e or more.", "A Bader charge is not an oxidation state: in a salt it's usually smaller, and in an alloy it also counts how the atoms share the space.", "Our own script averages the atoms' charges, and gives any maximum of the density on a bond between two like atoms of a non-metal or metalloid to those atoms.", "Electrons between the atoms, as in an electride, count as an atom's unless the density has a maximum there.", "The remaining notes are on the crystal's structure and ground state.", "r²SCAN can give a metal moments that are too large, or that the real one lacks, and can choose the wrong order.", "r²SCAN's large moments on Mn made several metals' volumes over 5% too large in our tests."], "caution": "The crystal's structure or ground state is in some doubt; see the notes after the results.", "values": {"mean_charges_e": {"Mn": 0.93, "Ga": -0.35, "C": -1.39, "N": -1.55}, "charges_of_unlike_sites_e": {"Mn1": 0.84, "Mn2": 0.95, "Mn3": 0.96, "Mn4": 0.97, "Ga1": -0.38, "Ga2": -0.33}, "mean_basin_volumes_Å3": {"Mn": 10.2, "Ga": 16.8, "C": 9.8, "N": 10.0}}, "structure": {"cell": {"a": 2.915, "c": 25.641}, "sites": [["Mn", "2d", "1/3", "2/3", 0.043], ["Mn", "2d", "1/3", "2/3", 0.2024], ["Mn", "2d", "1/3", "2/3", 0.5446], ["Mn", "2d", "1/3", "2/3", 0.7083], ["Ga", "2d", "1/3", "2/3", 0.3736], ["Ga", "2d", "1/3", "2/3", 0.8785], ["C", "1a", 0, 0, 0], ["N", "1b", 0, 0, 0.5], ["N", "2c", 0, 0, 0.2472]], "relaxed_in": "r²SCAN", "starting_structure": "a calculated one, made by putting other elements into a structure from the Materials Project or the Crystallography Open Database and relaxing it with the learned potential PET-OMat"}, "ground_state": {"method": "r²SCAN", "program": "our DFT code", "energy_above_hull_meV_per_atom": 46, "magnetic_order": "antiferromagnetic"}, "notes_on_the_results": {"notes": ["The remaining notes are on the crystal's structure and ground state.", "In its magnetic order, a distortion strains the crystal by up to 1.3% and shifts atoms by up to 0.09 Å, which is averaged out in the structure that is given."]}, "run_times": {"this_property": ["Our DFT code, r²SCAN single point with Bader charges (32 atoms, 324 k-points, spin-polarised): 3.5 min on 16 vCPUs (Intel Xeon)."]}}